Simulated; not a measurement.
{"material": "amorphous Si₇₃H₁₆B₁₁ at 2.262 g/cm³", "nominal_atomic_percent": {"B": 11.0, "H": 16.0, "Si": 73.0}, "how_its_cells_were_made": "Learned potentials (NEPs) cooled 6 melts of about 111 atoms (starting temperature 2200 to 2500 K) at 5.4 to 88 K/ps, at the stated density. Of several coolings of each, the amorphous one of lowest energy was annealed by the learned potential PET-MAD. The amorphous ones were 6 from NEP89. VASP, in r²SCAN+rVV10 without spin, then relaxed each glass's atoms at 0 K. Springs hindered gas molecules from forming while it was hot. The density is an input. So fast a quench leaves far more dangling bonds than a real film has, and the composition may really crystallise or unmix.", "cell": "Number 3 of 6. One cell's values scatter about the glass's.", "atoms_in_the_cell": {"B": 13, "H": 17, "Si": 81}, "structure": {"method": "A learned potential's quench, last relaxed in r²SCAN+rVV10 by our DFT code.", "cubic_cell_side_angstrom": 12.132, "positions_angstrom": {"B": [[11.12, 8.88, 1.29], [11.8, 4.6, 5.34], [5.08, 6.08, 8.54], [1.24, 10.58, 10.97], [10.8, 10.24, 2.25], [10.84, 5.44, 6.58], [7.33, 10.72, 9.71], [3.28, 3.96, 11.11], [3.48, 1.5, 7.65], [9.88, 10.28, 0.8], [6.0, 7.48, 8.4], [9.38, 5.14, 3.3], [11.62, 3.83, 6.93]], "H": [[5.75, 0.47, 11.31], [0.94, 10.55, 12.13], [6.23, 7.88, 9.54], [3.23, 3.52, 9.99], [4.41, 5.07, 6.09], [6.08, 6.7, 5.53], [4.1, 3.22, 5.03], [7.76, 9.59, 9.84], [0.36, 10.05, 10.25], [8.94, 9.66, 0.37], [3.76, 1.7, 6.5], [1.94, 2.51, 6.06], [3.93, 5.92, 8.22], [0.06, 8.8, 0.76], [2.31, 4.81, 6.98], [11.33, 3.83, 4.54], [2.87, 2.4, 8.19]], "Si": [[10.69, 1.99, 7.08], [3.1, 10.75, 4.95], [11.42, 8.32, 3.38], [9.95, 8.2, 8.7], [4.63, 9.84, 11.78], [10.21, 10.56, 8.25], [1.65, 2.51, 3.44], [1.58, 8.17, 2.93], [5.62, 8.27, 1.03], [11.67, 6.93, 7.69], [10.1, 11.88, 11.67], [2.91, 0.85, 0.31], [5.61, 9.09, 3.26], [7.36, 11.88, 1.45], [8.7, 8.08, 5.64], [5.08, 9.01, 7.43], [7.44, 2.1, 2.06], [7.78, 8.41, 3.54], [2.09, 0.33, 10.34], [11.93, 9.54, 5.39], [10.5, 5.26, 1.65], [7.92, 7.31, 7.68], [11.92, 11.83, 10.22], [7.4, 3.85, 5.7], [4.27, 8.68, 5.19], [5.27, 2.94, 2.21], [1.37, 4.1, 11.61], [11.99, 0.04, 7.85], [7.76, 6.17, 2.65], [2.44, 7.14, 4.85], [5.99, 4.51, 9.48], [10.73, 7.01, 10.54], [1.4, 3.85, 6.32], [10.2, 4.78, 10.16], [7.68, 7.16, 0.51], [6.17, 11.05, 8.09], [8.78, 10.45, 2.71], [9.9, 3.68, 0.03], [12.02, 3.98, 8.89], [1.36, 4.95, 4.06], [0.1, 0.99, 4.35], [4.83, 0.16, 4.71], [8.35, 4.13, 9.0], [0.15, 11.57, 2.59], [1.25, 8.17, 6.7], [2.13, 10.39, 2.84], [2.16, 6.83, 1.1], [6.83, 5.25, 11.62], [8.79, 1.87, 8.48], [9.78, 10.08, 6.04], [2.85, 9.57, 8.01], [10.06, 7.32, 0.59], [7.64, 3.07, 12.06], [4.44, 6.34, 1.33], [2.54, 7.19, 10.89], [6.97, 1.95, 7.02], [0.72, 5.04, 1.62], [0.69, 6.02, 10.0], [3.95, 2.19, 3.97], [11.19, 1.76, 0.01], [5.29, 1.14, 8.48], [10.02, 1.57, 4.84], [8.88, 11.94, 9.62], [0.91, 1.39, 1.44], [2.44, 11.97, 8.04], [1.03, 11.51, 5.74], [5.6, 5.31, 5.23], [8.82, 5.22, 7.01], [6.81, 12.04, 5.98], [2.8, 9.42, 10.35], [0.55, 2.24, 10.37], [4.29, 2.66, 0.07], [3.7, 11.1, 1.33], [10.19, 6.42, 4.69], [8.72, 3.28, 3.8], [8.81, 11.7, 4.74], [5.63, 5.15, 2.92], [6.44, 11.26, 11.4], [4.34, 5.61, 11.15], [5.5, 11.34, 2.73], [5.88, 2.33, 10.5]]}}, "density": {"method": "It's an input.", "g_per_cm3": 2.26}, "pressure": {"method": "The static pressure at that density, in r²SCAN+rVV10 by our DFT code.", "known_error": "It was within 1.5 GPa of VASP's in 19 films. It depends on the quench, and isn't a prediction of a deposited film's stress.", "gpa": 0.6}, "thermal_conductivity": {"method": "Calculated by the harmonic theory of Allen and Feldman, in r²SCAN+rVV10 without spin, by our plane-wave PAW DFT code. That relaxed the cell's atoms again at its volume, to 0.003 eV/Å, and found its force constants by perturbation theory, at 500 eV and the k-point (¼, ¼, ¼). They were interpolated to 4×4×4 wavevectors, with the long-ranged forces of the Born charges. A mode's diffusivity sums its couplings to the others by the heat flux, and we gave that sum's delta function a Gaussian's standard deviation of 1.1 meV, which is four spacings of the lower half of the modes. The modes have Bose–Einstein statistics, and the structure is frozen at every temperature. Anharmonicity, the long free paths of sound waves, any electrons' heat and a film's interfaces are left out.", "known_error": "It failed its check, and can read far too low. For 17 films of silicon nitride, silicon and carbon at room temperature, it gave a median 0.7 of the measured value, and 0.4 to 1.0 for eight in ten. It told them apart no better than one constant does. Hydrogenated silicon came out at a third of the measured value, and a bulk diamond-like carbon at under a tenth. Three carbon films read 0.8 to 1.5 at room temperature, and 0.4 to 0.9 at 100 K.", "cautions": ["Some of these results are doubtful; see the notes after them."], "at_300_k_w_per_m_k": 0.645, "along_x_y_and_z_at_300_k_w_per_m_k": [0.641, 0.683, 0.61], "by_temperature_w_per_m_k": {"100 K": 0.4, "150 K": 0.517, "200 K": 0.582, "250 K": 0.621, "300 K": 0.645, "400 K": 0.671, "500 K": 0.685, "600 K": 0.692}, "notes_on_the_results": {"cautions": ["In this cell, halving or doubling the Gaussian changes the value at 100 K by 15%."]}}, "dielectric_response": {"method": "Perturbation theory in r²SCAN+rVV10 by our DFT code, on a shifted 2×2×2 mesh, with the ions' part from the harmonic modes at Γ. One soft mode can dominate that part in a cell.", "known_error": "These weren't checked against measurements, and defect levels in a quenched cell's gap can inflate them. In 16 cells the electronic constant was a median 7% above that of a method in VASP, and the static one 11%.", "electronic_dielectric_constant": 20.3, "static_dielectric_constant": 24.1, "mean_born_charges_e": {"B": -0.92, "H": -0.51, "Si": 0.25}}, "run_times": ["r²SCAN+rVV10 relaxation, perturbation theory with a field and Allen–Feldman sums in our DFT code (111 atoms): 1,596 s on 16 vCPUs (AMD EPYC)."]}